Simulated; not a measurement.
{"formula": "Cs3LiMg2Br8", "space_group": "P-3m1", "property": "electric field gradients and quadrupole couplings", "method": {"name": "r²SCAN+rVV10", "program": "dft", "known_error": "In our tests on 74 crystals, 83 quadrupole couplings of various elements lay typically 10% from the measured ones, and within 25% four times in five, though small ones can be far off."}, "notes": ["The gradients are for atoms at rest. Vzz is the tensor's principal value of largest size. A coupling is the size of eQVzz/h, for the isotope's tabulated quadrupole moment Q (Stone, IAEA, INDC(NDS)-0833, 2021). A site's number counts its element's sites in the structure's order.", "The remaining notes are on the crystal's structure and ground state.", "The gap of a halide in r²SCAN+rVV10 is typically 25 to 35% too narrow, by our tests."], "values": {"sites": {"Cs1": {"Vzz_1e21_V_per_m2": -4.39, "asymmetry": 0.0, "isotope": "133Cs", "quadrupole_coupling_size_MHz": 0.364, "highest_NQR_line_MHz": 0.078}, "Cs2": {"Vzz_1e21_V_per_m2": -1.79, "asymmetry": 0.0, "isotope": "133Cs", "quadrupole_coupling_size_MHz": 0.149, "highest_NQR_line_MHz": 0.032}, "Li": {"Vzz_1e21_V_per_m2": -0.011, "asymmetry": 0.0, "isotope": "7Li", "quadrupole_coupling_size_MHz": 0.011, "highest_NQR_line_MHz": 0.005}, "Mg": {"Vzz_1e21_V_per_m2": -1.07, "asymmetry": 0.0, "isotope": "25Mg", "quadrupole_coupling_size_MHz": 5.14, "highest_NQR_line_MHz": 1.54}, "Br1": {"Vzz_1e21_V_per_m2": 12.8, "asymmetry": 0.0, "Vzz_axis": "along c (towards a neighbouring Mg)", "isotope": "79Br", "quadrupole_coupling_size_MHz": 95.2, "highest_NQR_line_MHz": 47.6}, "Br2": {"Vzz_1e21_V_per_m2": 13.0, "asymmetry": 0.05, "Vzz_axis": "along its bonds to Li and Mg", "isotope": "79Br", "quadrupole_coupling_size_MHz": 97.3, "highest_NQR_line_MHz": 48.7}}}, "structure": {"cell": {"a": 7.584, "c": 9.892}, "sites": [["Cs", "1a", 0, 0, 0], ["Cs", "2d", "1/3", "2/3", 0.3751], ["Li", "1b", 0, 0, 0.5], ["Mg", "2d", "1/3", "2/3", 0.7824], ["Br", "2d", "1/3", "2/3", 0.0281], ["Br", "6i", 0.1612, 0.8388, 0.6764]], "relaxed_in": "r²SCAN+rVV10", "starting_structure": "a calculated one from the Alexandria database"}, "ground_state": {"method": "r²SCAN+rVV10", "program": "dft", "energy_above_hull_meV_per_atom": 51, "magnetic_order": "none"}, "notes_on_the_results": {"notes": ["By Löwdin's projections, Br1's p orbital along the axis of Vzz holds 1.80 electrons, and the two across it 1.92 each on average; Br2's p orbital along the axis of Vzz holds 1.85 electrons, and the two across it 1.88 each on average. These counts move charge from anions to cations, so they compare only between sites with like neighbours, and to about 0.03 electron. In our tests an imbalance of under 0.2 electron followed the gradient poorly."]}, "run_times": {"this_property": ["r²SCAN+rVV10 single point with electric field gradients (14 atoms, 100 k-points): 27 s on 4 vCPUs (Intel Xeon).", "r²SCAN+rVV10 single point (14 atoms, 100 k-points): 38 s on 4 vCPUs (Intel Xeon).", "Together these used 4.3 vCPU-minutes."]}}